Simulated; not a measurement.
{"formula": "Ag2(NO3)Br", "space_group": "Pnma", "property": "band gap", "method": {"name": "HSE06, without phonons or spin–orbit coupling, but for the values that name the coupling", "program": "dft", "known_error": "In our tests on 80 compounds of Cu or Ag, HSE06 missed the measured gap by 0.35 eV on average, and was usually too narrow."}, "notes": ["HSE06's band edges were sought on its k-mesh, at points where the ground state's bands lie at or near their edges, and where its own levels pointed to a narrower gap. So a place that symmetry doesn't fix is usually taken from those bands, and is only rough.", "Coordinates of k are in the reciprocal axes of the conventional cell."], "values": {"band_gap_eV": 3.12, "gap_type": "indirect", "valence_top_at": "near k = (0, 0.4, 0)", "conduction_bottom_at": "near k = (0.43, 0, 0)", "least_direct_gap_eV": 3.44, "least_direct_gap_at": "Γ", "band_gap_with_spin_orbit_eV": 3.1}, "structure": {"cell": {"a": 6.734, "b": 5.08, "c": 13.001}, "sites": [["Ag", "4c", 0.1399, 0.25, 0.2486], ["Ag", "4c", 0.2599, 0.25, 0.9733], ["N", "4c", 0.1456, 0.25, 0.6489], ["Br", "4c", 0.3885, 0.25, 0.4105], ["O", "4c", 0.2882, 0.25, 0.7102], ["O", "8d", 0.0719, 0.0363, 0.6178]], "relaxed_in": "r²SCAN", "starting_structure": "a measured one from the Crystallography Open Database"}, "ground_state": {"method": "r²SCAN", "program": "dft", "energy_above_hull_meV_per_atom": 0, "band_gap_eV": 2.07, "magnetic_order": "none"}, "notes_on_the_results": {"notes": ["The gap with spin–orbit coupling is HSE06's, less the 0.02 eV that the coupling takes from the gap in r²SCAN on this structure."]}, "run_times": {"this_property": ["HSE06 single point with band energies (28 atoms, 30 k-points, bands at 8 k-points): 81 s on 16 vCPUs (AMD EPYC).", "r²SCAN+SOC single point with band energies (28 atoms, 24 k-points, with a search for the band edges over many further k-points): 31 s on 16 vCPUs (AMD EPYC).", "Together these used 30 vCPU-minutes.", "Of these, the runs added for a study of the band edges with spin–orbit coupling (methods run: r²SCAN+SOC) used 8.3 vCPU-minutes.", "A calculation may also rest on runs that weren't added for it."]}}